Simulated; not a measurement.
{"formula": "Y6Sn2SbTe3", "space_group": "C2/m", "property": "Bader charges", "method": {"name": "r²SCAN+rVV10, with Bader's analysis of the density", "program": "our DFT code", "known_error": "In our tests on over 100 crystals, our DFT code's and VASP's mean charges of an element differed by 0.01 e in the median, and by about 0.3 e at most, in perchlorates, where our DFT code's match a calculation with all the electrons."}, "notes": ["A Bader charge is not an oxidation state: in a salt it's usually smaller, and in an alloy it also counts how the atoms share the space.", "Our own script averages the atoms' charges, and gives any maximum of the density on a bond between two like atoms of a non-metal or metalloid to those atoms.", "Electrons between the atoms, as in an electride, count as an atom's unless the density has a maximum there.", "The values leave out spin–orbit coupling."], "values": {"mean_charges_e": {"Y": 1.7, "Sn": -2.0, "Sb": -1.83, "Te": -1.45}, "mean_basin_volumes_Å3": {"Y": 17.2, "Sn": 42.2, "Sb": 41.9, "Te": 42.2}}, "structure": {"cell": {"a": 19.094, "b": 4.375, "c": 8.763, "beta": 103.32}, "sites": [["Y", "4i", 0.1649, 0, 0.0936], ["Y", "4i", 0.1699, 0, 0.575], ["Y", "4i", 0.4953, 0, 0.7547], ["Sn", "4i", 0.3334, 0, 0.6672], ["Sb", "2a", 0, 0, 0], ["Te", "2c", 0, 0, 0.5], ["Te", "4i", 0.3347, 0, 0.1663]], "relaxed_in": "r²SCAN+rVV10", "starting_structure": "a calculated one from the Alexandria database"}, "ground_state": {"method": "r²SCAN+rVV10", "program": "our DFT code", "energy_above_hull_meV_per_atom": 0, "magnetic_order": "none"}, "run_times": {"this_property": ["Our DFT code, r²SCAN+rVV10 single point with Bader charges (12 atoms, 288 k-points): 26 s on 16 vCPUs (AMD EPYC)."]}}